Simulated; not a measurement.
{"formula": "W3MoSe8", "space_group": "P-6m2", "property": "infrared spectrum", "method": {"name": "r²SCAN+rVV10, from the harmonic vibrations at Γ and the Born charges, with the response to a field in r²SCAN", "program": "dft", "known_error": "In our tests of r²SCAN on 200 measured infrared and Raman lines of 41 crystals, half of the frequencies were within 1.6% and nine in ten within 7%, soft ones worst, but no intensity was compared with a measurement."}, "notes": ["By symmetry, the optical modes are 5A1′ + 5E″, seen in Raman spectra alone; 6A2″, seen in infrared spectra alone; and 6E′, seen in both Raman and infrared spectra.", "Only a few kinds of bond are examined in naming a mode's motion, so it may also stretch others.", "The lines are at their harmonic, transverse frequencies. Stability away from Γ wasn't calculated. Intensities are areas, averaged over directions and for a mole of the formula as it's written. A relative one has the largest as 100, and is null where symmetry forbids the line. Brackets give the direction of the field that is absorbed. Only the main shares of the kinetic energy are given.", "The values leave out spin–orbit coupling."], "caution": "Some of these results are doubtful; see the notes after them.", "structure": {"cell": {"a": 3.301, "c": 26.27}, "sites": [["W", "1a", 0, 0, 0], ["W", "2h", "1/3", "2/3", 0.2502], ["Mo", "1b", 0, 0, 0.5], ["Se", "2g", 0, 0, 0.1868], ["Se", "2g", 0, 0, 0.3136], ["Se", "2h", "1/3", "2/3", 0.0634], ["Se", "2h", "1/3", "2/3", 0.4369]], "relaxed_in": "r²SCAN+rVV10", "starting_structure": "a calculated one from the Alexandria database"}, "values": {"infrared_active_lines": 12, "strongest_line_cm-1": 287, "its_intensity_km_per_mol": 85.7, "total_intensity_km_per_mol": 186, "highest_polar_longitudinal_frequency_cm-1": 355, "lines": [{"frequency_cm-1": 15, "symmetry": "E″", "relative_intensity": null, "raman_active": true, "kinetic_energy": "W 54%, Se 46%"}, {"frequency_cm-1": 16, "symmetry": "E′ (⊥ c)", "relative_intensity": 0, "raman_active": true, "kinetic_energy": "Se 53%, W 32%, Mo 15%"}, {"frequency_cm-1": 23, "symmetry": "E′ (⊥ c)", "relative_intensity": 0, "raman_active": true, "kinetic_energy": "Se 52%, W 33%"}, {"frequency_cm-1": 26, "symmetry": "A1′", "relative_intensity": null, "raman_active": true, "kinetic_energy": "W 54%, Se 46%"}, {"frequency_cm-1": 28, "symmetry": "A2″ (∥ c)", "relative_intensity": 0, "raman_active": false, "kinetic_energy": "Se 52%, W 33%, Mo 15%"}, {"frequency_cm-1": 39, "symmetry": "A2″ (∥ c)", "relative_intensity": 0, "raman_active": false, "kinetic_energy": "Se 52%, W 33%, Mo 16%"}, {"frequency_cm-1": 169, "symmetry": "E″", "relative_intensity": null, "raman_active": true, "kinetic_energy": "Se 100%"}, {"frequency_cm-1": 175, "symmetry": "E″", "relative_intensity": null, "raman_active": true, "kinetic_energy": "Se 100%"}, {"frequency_cm-1": 175, "symmetry": "E′ (⊥ c)", "relative_intensity": 0, "raman_active": true, "kinetic_energy": "Se 100%"}, {"frequency_cm-1": 176, "symmetry": "E″", "relative_intensity": null, "raman_active": true, "kinetic_energy": "Se 100%"}, {"frequency_cm-1": 245, "symmetry": "A1′", "relative_intensity": null, "raman_active": true, "kinetic_energy": "Se 100%", "motion": "stretches Mo–Se"}, {"frequency_cm-1": 248, "symmetry": "E′ (⊥ c)", "relative_intensity": 39, "raman_active": true, "kinetic_energy": "Se 54%, W 46%", "motion": "stretches W–Se"}, {"frequency_cm-1": 248, "symmetry": "E″", "relative_intensity": null, "raman_active": true, "kinetic_energy": "Se 54%, W 46%", "motion": "stretches W–Se"}, {"frequency_cm-1": 248, "symmetry": "E′ (⊥ c)", "relative_intensity": 54, "raman_active": true, "kinetic_energy": "Se 54%, W 46%", "motion": "stretches W–Se"}, {"frequency_cm-1": 251, "symmetry": "A1′", "relative_intensity": null, "raman_active": true, "kinetic_energy": "Se 100%", "motion": "stretches W–Se"}, {"frequency_cm-1": 253, "symmetry": "A2″ (∥ c)", "relative_intensity": 0, "raman_active": false, "kinetic_energy": "Se 100%", "motion": "stretches W–Se"}, {"frequency_cm-1": 254, "symmetry": "A1′", "relative_intensity": null, "raman_active": true, "kinetic_energy": "Se 100%", "motion": "stretches W–Se"}, {"frequency_cm-1": 287, "symmetry": "E′ (⊥ c)", "relative_intensity": 100, "raman_active": true, "kinetic_energy": "Mo 62%, Se 38%", "motion": "stretches Mo–Se"}, {"frequency_cm-1": 308, "symmetry": "A2″ (∥ c)", "relative_intensity": 15, "raman_active": false, "kinetic_energy": "Se 54%, W 46%", "motion": "stretches W–Se"}, {"frequency_cm-1": 309, "symmetry": "A1′", "relative_intensity": null, "raman_active": true, "kinetic_energy": "Se 54%, W 46%", "motion": "stretches W–Se"}, {"frequency_cm-1": 310, "symmetry": "A2″ (∥ c)", "relative_intensity": 0, "raman_active": false, "kinetic_energy": "Se 55%, W 45%", "motion": "stretches W–Se"}, {"frequency_cm-1": 355, "symmetry": "A2″ (∥ c)", "relative_intensity": 10, "raman_active": false, "kinetic_energy": "Mo 62%, Se 38%", "motion": "stretches Mo–Se"}]}, "ground_state": {"method": "r²SCAN+rVV10", "program": "dft", "energy_above_hull_meV_per_atom": 1, "magnetic_order": "none"}, "notes_on_the_results": {"notes": ["The Born charges, as means over directions and each element's atoms, are −0.92 for W, −1.32 for Mo and 0.51 for Se. A line's dipole needn't follow from the mean Born charges, since their principal values run from −1.62 to −0.71 for Mo and from 0.29 to 0.81 for Se.", "The lowest vibration at Γ, at 15 cm⁻¹, is too near zero to tell whether the crystal would distort.", "The remaining notes are on the crystal's structure and ground state.", "The crystal's relaxation began in space group P3m1 with 12 atoms in the primitive cell, and ended within 0.03 Å of the higher symmetry of space group P-6m2.", "At its size, the gap in r²SCAN+rVV10 is typically 20 to 40% too narrow, by our tests, and can be under half the real one."]}, "run_times": {"this_property": ["r²SCAN+rVV10 finite-difference Γ-point phonons with their ground state (12 atoms, 200 k-points): 2.4 min on 16 vCPUs (AMD EPYC).", "r²SCAN DFPT permittivity and Born charges with their ground state (12 atoms, 200 k-points, further k-points of its own for the field's response): 64 s on 16 vCPUs (AMD EPYC).", "Together these used 56 vCPU-minutes."]}}